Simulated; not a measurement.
{"formula": "Rb2PtI6", "space_group": "Fm-3m", "property": "spin–orbit splittings at the band edges", "method": {"name": "r²SCAN with spin–orbit coupling", "program": "dft", "known_error": "In our tests on 11 semiconductors with no atom heavier than tellurium, r²SCAN's split-off energies were typically 5% under the measured ones (in Carrier and Wei, arXiv:cond-mat/0403409), while its gaps are usually too narrow, and its spin splittings have had only one test against measurement (Sakano et al., arXiv:1205.3005)."}, "notes": ["The bands, and so the gap, were made self-consistent with spin–orbit coupling, with no atom moved.", "The crystal has an inversion, which with time reversal keeps every level twofold, so no band's spins are split."], "caution": "Some of these results are doubtful; see the notes after them.", "values": {"r²SCAN_gap_without_the_coupling_eV": 0.47, "r²SCAN_gap_with_the_coupling_eV": 0.4, "valence_top_at": "Γ", "conduction_bottom_at": "X", "valence_spin_splitting_meV": 0, "valence_spin_splitting_coefficient_α_eV_Å": 0, "conduction_spin_splitting_meV": 0, "conduction_spin_splitting_coefficient_α_eV_Å": 0}, "measured": ["Measured: band gap 1.33 eV (powder).", "Measured: optical gap 1.33 eV (powder)."], "structure": {"cell": {"a": 11.178}, "sites": [["Rb", "8c", 0.25, 0.25, 0.25], ["Pt", "4a", 0, 0, 0], ["I", "24e", 0.2403, 0, 0]], "relaxed_in": "r²SCAN+rVV10", "starting_structure": "a measured one from the Crystallography Open Database"}, "ground_state": {"method": "r²SCAN+rVV10", "program": "dft", "energy_above_hull_meV_per_atom": 0, "magnetic_order": "none"}, "notes_on_the_results": {"notes": ["Without the coupling, the valence edge at Γ is a threefold level. With it, the second pair of levels there lies under 1 meV lower than the first, and the third 228 meV lower. The closest fit to one threefold level has a split-off energy of 228 meV. That doesn't count as a value, since without the coupling another level lies 431 meV lower, and the coupling here may be strong enough to mingle the two.", "Without the coupling, the conduction edge isn't a threefold level that lies clear of the other bands, so it gets no split-off energy.", "The remaining notes are on the crystal's structure and ground state.", "An estimate puts this formula's other structure higher. It rests on a stored DFT result in the DFT code's r²SCAN, shifted by a fit to the scale of the DFT code's r²SCAN+rVV10. Only the shift depends on a structure that a learned potential relaxed.", "In r²SCAN+rVV10, a gap as narrow as this crystal's is often half the real one, or less."]}, "run_times": {"this_property": ["r²SCAN single point, 2 runs (9 atoms): 5 s (3×3×3 k-mesh) and 8 s (5×5×5 k-mesh) on 4 vCPUs (AMD EPYC).", "r²SCAN single point with band energies, 3 runs (9 atoms, 4×4×4 k-mesh): from 10 s (bands at 11 k-points) to 14 s (bands at 12 k-points) on 4 vCPUs (AMD EPYC), summing to 37 s.", "r²SCAN+SOC single point with band energies (9 atoms, 4×4×4 k-mesh, with a search for the band edges over many further k-points): 12 s on 16 vCPUs (AMD EPYC).", "Together these used 6.5 vCPU-minutes."]}}